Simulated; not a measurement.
{"formula": "LaTiAsO2", "space_group": "Cmcm", "property": "surface energy and work function", "of": {"face": "(0 0 1)", "terminations": ["half a plane of O, with Ti at 0.36 Å beneath it as cut", "half a plane of O, with LaAs at 1.42 Å beneath it as cut"]}, "method": {"name": "r²SCAN on a slab", "program": "dft", "known_error": "In our r²SCAN tests, work functions were 0.2 eV too low on average and up to 0.7 (37 faces of 16 crystals), and five elements' mean surface energies within 21% of measurement; compounds' are untested."}, "notes": ["The surface stress is rough: in our test on one face of a metal, it went from 0.8 to 1.9 N/m with the mesh and the thickness.", "The cut leaves half of one plane on each side, and a face that ends in a whole plane can have very different values.", "The cut breaks 11.2 La–O (2.50 to 2.53 Å), 9.0 Ti–As (2.65 Å) and 2.2 Ti–O (1.89 Å) bonds per nm², for the two new faces together.", "The slab's two sides differ, so its energy and stress are their means, and any pair of numbers is in the order of the terminations.", "The slab is bare and stoichiometric. A learned potential (PET-OMat) chose its cut and starting positions, from which r²SCAN relaxed it, with its middle held. A reconstruction may have been missed, and no other thickness was tried."], "caution": "Some of these results are doubtful; see the notes after them.", "structure": {"cell": {"a": 3.796, "b": 11.726, "c": 7.131}, "sites": [["La", "4c", 0, 0.2733, 0.25], ["Ti", "4a", 0, 0, 0], ["As", "4c", 0, 0.5441, 0.25], ["O", "8f", 0, 0.1583, 0.5503]], "relaxed_in": "r²SCAN", "starting_structure": "a guess, made by putting other elements into another crystal's structure, and relaxing or resizing it with learned potentials", "slab": {"atoms": 40, "thickness_A": 14.3, "surface_cell": {"a": 6.16, "b": 7.59, "gamma": 107.9}}}, "values": {"mean_surface_energy_J_per_m2": 1.21, "work_function_eV": [3.99, 4.0], "mean_tensile_surface_stress_averaged_over_directions_N_per_m": 0.7, "outer_atoms_move_out_from_slab_middle_A": [{"O": 0.77}, {"O": -0.56}]}, "ground_state": {"method": "r²SCAN", "program": "dft", "energy_above_hull_meV_per_atom": 0, "magnetic_order": "none"}, "notes_on_the_results": {"notes": ["Relaxing forms new As–O bonds of 1.85 Å.", "It moves O atoms by up to 2.8 Å, so the values are of a face that has rearranged, and may no longer end as it was cut.", "The slab has a gap of 0.11 eV, at whose middle the Fermi level is taken.", "Another cut of this face gives 1.4 J/m².", "The remaining notes are on the crystal's structure and ground state.", "The ground state's bands, in r²SCAN, touch or overlap only slightly, and that functional can close a real gap."]}, "run_times": {"this_property": ["The learned potential PET-OMat, first guess at the structure, which DFT may not use (10 atoms): 8 s on 4 vCPUs (Intel Xeon).", "The learned potential PET-OMat, screening and relaxations of candidate slabs, 3 runs (at most 112 atoms): from 41 s (1 face) to 5.8 min (15 faces) on 16 vCPUs (AMD EPYC), summing to 7.6 min.", "r²SCAN relaxation in a fixed cell, 4 runs (cell with vacuum): from 71 s to 2.1 min (both of those: 40 atoms, 30 k-points, 8 steps) on 16 vCPUs (AMD EPYC), summing to 6.3 min.", "r²SCAN single point, 7 runs: from 38 s (20 atoms, 720 k-points) to 1.9 min (50 atoms, 54 k-points, cell with vacuum) on 16 vCPUs (AMD EPYC), summing to 8.5 min.", "r²SCAN single point with band energies, 3 runs (cell with vacuum): from 58 s (60 atoms, 40 k-points, bands at 14 k-points) to 2.3 min (40 atoms, 72 k-points, bands at 20 k-points) on 16 vCPUs (AMD EPYC), summing to 5.1 min.", "Together these used 7.3 vCPU-hours.", "These runs were for 4 cuts of its faces together."]}}